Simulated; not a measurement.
{"formula": "Na5UTe5", "space_group": "C2/m", "property": "altermagnetism and spin splitting", "method": {"name": "r²SCAN+rVV10", "program": "dft", "known_error": "Its classing of a given order agreed with a second analysis for all 137 antiferromagnets in our tests, so it is as sure as the calculated order and structure."}, "notes": ["These values belong to the calculated collinear order, which may well not be the real one, and another order would have others.", "The values leave out spin–orbit coupling.", "The remaining notes are on the crystal's structure and ground state.", "A partly filled 5f shell has several states in r²SCAN, and a calculation can end in one that is up to 0.1 eV per atom above the lowest, with another gap and another ranking of the magnetic orders.", "The moments on uranium are the spins alone, without the orbital moment, which opposes the spin and is usually as large or larger. The real moments on uranium, and their order, may be quite different, or they may vanish.", "With moments on an open 5f shell, the gap in r²SCAN+rVV10 was typically one to two thirds of HSE06's in our tests, both without spin–orbit coupling, which may narrow them.", "With spin–orbit coupling a gap in r²SCAN+rVV10 is usually too narrow, so it needn't be nearer the real one than the gap without.", "r²SCAN+rVV10 can choose the wrong magnetic order, or give one to a crystal that really has none."], "caution": "The crystal's structure or ground state is in some doubt; see the notes after the results.", "values": {"is_altermagnet": false, "largest_spin_moment_within_a_sphere_μB": 1.72}, "structure": {"cell": {"a": 14.683, "b": 6.114, "c": 8.807, "beta": 108.3}, "sites": [["Na", "2a", 0, 0, 0], ["Na", "4i", 0.3105, 0, 0.1759], ["Na", "4i", 0.3171, 0, 0.642], ["U", "2c", 0, 0, 0.5], ["Te", "2d", 0, 0.5, 0.5], ["Te", "4i", 0.1456, 0, 0.3293], ["Te", "4i", 0.1554, 0, 0.8176]], "relaxed_in": "r²SCAN+rVV10", "starting_structure": "a calculated one from the Alexandria database"}, "ground_state": {"method": "r²SCAN+rVV10", "program": "dft", "energy_above_hull_meV_per_atom": 63, "magnetic_order": "antiferromagnetic"}, "notes_on_the_results": {"notes": ["In the calculated order, spins are opposed in all of the U–U pairs at 6.11 Å and in half at 7.95 Å. The real crystal's pattern can be another.", "It isn't an altermagnet, since a translation takes one spin's atoms to the other's, which makes the two spins' bands the same at every k-point. None of the orders that were searched is one.", "The remaining notes are on the crystal's structure and ground state.", "The ground state's band edges weren't searched for again with spin–orbit coupling, so its gap with that may be too wide."]}}